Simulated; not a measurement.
{"formula": "Zn4Se3S", "space_group": "P-43m", "property": "barrier to an ion's migration", "of": {"ion": "Zn", "charge": 2, "mechanism": "vacancy", "path": "the easiest"}, "method": {"name": "r²SCAN in a supercell, on paths from nudged elastic bands in the learned potential PET-MAD", "program": "The DFT code, with UPET 0.3.1 and ASE 3.30 for the paths", "known_error": "For doubly charged ions in crystals without moments we have compared only four barriers with measurements, which plain r²SCAN missed by 0.1 to 0.3 eV, three of them too low."}, "notes": ["The barrier is the least energy, above the lowest form of one isolated vacancy, at which the hops that were found join into an endless path. The energy to make the vacancy, its binding to other defects, and zero-point motion are left out.", "The supercell has 64 atoms and repeats every 11.2 Å, with the crystal's lattice held. The vacancy is made by removing Zn²⁺, against a uniform background charge, so no polaron goes with it.", "The potential's own values, the neighbours at the saddle and the size corrections come from structures that the learned potential PET-MAD relaxed and DFT didn't. The potential was trained on r²SCAN, and has no notion of charge.", "Each energy has its own size correction, for the strain between the defect and its periodic copies, which the potential finds in a cell of 256 atoms. By a sum over point charges, the charge's interaction with its copies makes the barrier too high by about 0.5 eV divided by the static permittivity, which wasn't calculated.", "Fixed settings of the search for hops, unless a run says otherwise: BFGS relaxes the defect's forms to 0.015 eV/Å or for 150 steps, whichever comes first. A band starts with 5 to 9 images between its ends, and has springs of 1 eV/Å² and the improved tangent. FIRE moves it to 0.3 eV/Å or for 25 steps, and then, with its top image climbing and looser limits for the others, to 0.04 eV/Å or for 80 steps. A band that passes a resting place is split there. A top image that hasn't settled is then moved on its own, by BFGS. A hop is given up if its ends relax to other places, if over 0.12 eV/Å is left on its top image, or if an atom jumps over 2.2 Å between images. In a larger cell BFGS relaxes each form and saddle to 0.01 eV/Å or for 110 steps, with a saddle kept from moving along its band. Any band still running 120 minutes into the search is stopped, and so is any relaxation at 180 minutes.", "Fixed settings of DFT's correction of a hop: it takes up to 10 quasi-Newton steps, which start from the potential's force constants and move no atom over 0.2 Å. They end once the next is predicted to change the energy by under 0.02 eV, or 0.06 after the last that is allowed, and that change is added. A saddle whose first forces reach 0.15 eV/Å (rms) is also tested by a step off it, if any step is left.", "The remaining notes are on the crystal's structure and ground state.", "The gap in r²SCAN is typically 20 to 30% too narrow, by our tests."], "caution": "Some of these results are doubtful; see the notes after them.", "values": {"barrier_eV": 1.16, "path_crosses_the_crystal": "in all three directions", "hops_calculated_in_DFT": [{"between": "two Zn sites", "length_Å": 4.06, "direction": "along ⟨110⟩", "saddle_above_the_lowest_form_eV": 1.11}, {"between": "two Zn sites", "length_Å": 3.86, "direction": "along ⟨110⟩", "saddle_above_the_lowest_form_eV": 1.16}], "neighbours_of_the_moving_ion": {"at_the_limiting_saddle": "1 S at 2.22 Å and 4 Se at 2.73 to 2.80 Å", "nearest_other_atom_there": "Zn at 3.11 Å", "nearest_S_there_had_they_not_moved": "1.94 Å", "nearest_S_when_it_is_on_its_lattice_site": "1 at 2.36 Å"}, "size_correction_in_the_barrier_eV": -0.05, "by_the_learned_potential_alone": {"barrier_eV": 1.2, "energies_along_the_limiting_hop_without_size_correction_eV": [0.0, 0.2, 0.61, 1.05, 1.25, 1.08, 0.65, 0.22, 0.01], "limiting_hop_bows_by_Å": 0.6}}, "structure": {"cell": {"a": 5.597}, "sites": [["Zn", "4e", 0.2436, 0.2436, 0.2436], ["Se", "3c", 0, 0.5, 0.5], ["S", "1a", 0, 0, 0]], "relaxed_in": "r²SCAN", "starting_structure": "an ordered model of a disordered alloy, made by putting other elements into a structure from the Materials Project or the Crystallography Open Database and relaxing it with the learned potential PET-OMat"}, "ground_state": {"method": "r²SCAN", "program": "dft", "energy_above_hull_meV_per_atom": 7, "magnetic_order": "none"}, "notes_on_the_results": {"notes": ["For the lowest vacancy, the limiting saddle and the other saddle, DFT's energy is that of a structure which the potential relaxed and DFT didn't, since DFT's forces on it were already small.", "On the potential's vacancy and saddle, r²SCAN found forces of 0.06 eV/Å (rms), so small that the energy to be gained by relaxing was only estimated.", "In the supercell the potential has 1.25 eV for the saddle that limits its own easiest path, and on the same structures, with no atom moved, a second potential, PET-OMat, has 1.11 eV.", "The search follows a limited number of forms and hops, and can miss a lower path. Of 4 candidate hops, 3 were followed to a saddle."]}, "run_times": {"this_property": ["The learned potential PET-MAD, relaxations and nudged elastic bands for a vacancy's hops (63 atoms, at least 3 paths, minima and saddles relaxed again with 255 atoms): 95 s on 16 vCPUs (AMD EPYC).", "The learned potential PET-MAD, finite-difference Hessian to precondition DFT's steps, 3 runs (63 atoms): 41 to 46 s each on 4 vCPUs (AMD EPYC), summing to 2.2 min.", "r²SCAN single point, 3 runs (63 atoms, 1 k-point, charged cell): 26 to 30 s each on 4 vCPUs (AMD EPYC), summing to 83 s.", "Together these used 40 vCPU-minutes."]}}